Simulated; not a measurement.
{"formula": "Ba5P4", "space_group": "Pnma", "property": "surface energy and band edges", "of": {"face": "(0 1 0)", "termination": "P, with 2 Ba at 0.84 Å beneath it as cut"}, "method": {"name": "r²SCAN+rVV10 on a slab, with HSE06 for the band edges that are marked so", "program": "dft", "known_error": "In our tests on ten faces, ionisation energies were on average 0.4 eV off in HSE06 and 0.8 in r²SCAN, and up to 1.1 and 1.7 too low (MgO), and seven faces' affinities 0.3 and 0.4 eV off on average, and up to 0.9 and 1.2; the surface energy is untested."}, "notes": ["The band edges are the crystal's own, and leave out the face's states in the gap.", "The cut breaks 11.4 Ba–P (3.18 to 3.30 Å) bonds per nm², for the two new faces together.", "The slab is bare and stoichiometric. A learned potential (PET-OMat) chose its cut and starting positions, from which r²SCAN+rVV10 relaxed it, with its middle held. A reconstruction may have been missed.", "The remaining notes are on the crystal's structure and ground state.", "The gap in r²SCAN+rVV10 is typically 20 to 30% too narrow, by our tests."], "structure": {"cell": {"a": 8.346, "b": 16.501, "c": 8.432}, "sites": [["Ba", "4c", 0.2398, 0.25, 0.0075], ["Ba", "8d", 0.0618, 0.1012, 0.6721], ["Ba", "8d", 0.0991, 0.6041, 0.844], ["P", "4c", 0.1366, 0.25, 0.4154], ["P", "4c", 0.332, 0.25, 0.6071], ["P", "8d", 0.2416, 0.0521, 0.0139]], "relaxed_in": "r²SCAN+rVV10", "starting_structure": "a measured one from the Crystallography Open Database", "slab": {"atoms": 72, "thickness_A": 33.0, "surface_cell": {"a": 8.35, "b": 8.43, "gamma": 90.0}}}, "values": {"surface_energy_J_per_m2": 0.78, "ionisation_energy_eV": 4.22, "electron_affinity_eV": 3.06, "ionisation_energy_hse06_eV": 4.36, "electron_affinity_hse06_eV": 2.8, "gap_at_face_eV": 0.96, "filled_surface_states_above_valence_top_eV": 0.2, "tensile_surface_stress_averaged_over_directions_N_per_m": 0.2, "outer_atoms_move_out_from_slab_middle_A": {"P": -0.2}}, "ground_state": {"method": "r²SCAN+rVV10", "program": "dft", "energy_above_hull_meV_per_atom": 0, "magnetic_order": "none"}, "run_times": {"this_property": ["The learned potential PET-OMat, first guess at the structure, which DFT may not use (36 atoms): 12 s on 4 vCPUs (AMD EPYC).", "The learned potential PET-OMat, screening and relaxations of candidate slabs, 4 runs: from 69 s (at most 128 atoms, 1 face) to 9.4 min (at most 128 atoms, 12 faces) on 16 vCPUs, summing to 16 min.", "r²SCAN+rVV10 relaxation in a fixed cell, 6 runs (cell with vacuum): from 28 s (36 atoms, 4 k-points, 7 steps) to 3.3 min (108 atoms, 6 k-points, 9 steps) on 16 vCPUs (AMD EPYC), summing to 8.9 min.", "r²SCAN+rVV10 single point, 12 runs: from 11 s (36 atoms, 4 k-points, cell with vacuum) to 2.1 min (108 atoms, 8 k-points, cell with vacuum) on 16 vCPUs (AMD EPYC), summing to 8.9 min.", "r²SCAN+rVV10 single point with band energies, 5 runs: from 6 s (36 atoms, 8 k-points, bands at 1 k-point) to 4.9 min (108 atoms, 8 k-points, bands at 14 k-points, cell with vacuum) on 16 vCPUs (AMD EPYC), summing to 10 min.", "HSE06 single point with band energies (36 atoms, 4 k-points, bands at 5 k-points): 42 s on 32 vCPUs (AMD EPYC).", "HSE06 single point, 3 runs (cell with vacuum): from 65 s (36 atoms, 4 k-points) to 2.0 min (72 atoms, 2 k-points) on 16 vCPUs, summing to 4.7 min.", "Together these used 13 vCPU-hours.", "These runs were for 3 cuts of its faces together."]}}